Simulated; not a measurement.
{"formula": "Rb2Pb2BiSb", "space_group": "P3m1", "property": "orbital make-up of the electronic states", "method": {"name": "r²SCAN+rVV10, with Löwdin's projections of the states", "program": "our DFT code", "known_error": "In our tests on 61 crystals, our DFT code and VASP agreed within 0.05 eV on a centre and 1 point on a share nine times in ten, but another choice of orbitals often changes a share by 10 to 60% of itself, and typically moves a centre by 0.1 eV, or by 0.3 for an early metal's d and 0.7 for a metal's p."}, "notes": ["Our DFT code projects the states on free atoms' orbitals, made orthogonal by Löwdin's method, and our own script averages over energy, so counts and shares are approximate.", "A shell's centre is the mean energy of the middle 80% of its filled states, over all its element's atoms, and its marks are the means around their 10% and 90% points. Its count includes its share of the bonds, so a formally empty shell has one too.", "Energies are from the valence-band top, and states are counted down to −17 eV. A shell may have gaps between its marks, so its centre is a mean and needn't be a level. Weight in a distant band can pull a mark far out, and the centre too.", "The shares of the highest filled and the lowest empty state are means over any states that are degenerate with them. Those within 0.3 eV can differ, since a flatter band nearby can outweigh that state.", "The rest of the states lies in shells that aren't named, such as most elements' outer s, or in no orbital, as between the atoms. Most metals' empty p shells aren't projected on, so their neighbours' counts and shares take in part of that weight.", "These states are calculated without spin–orbit coupling, which would split Bi 6p, Pb 6p, Rb 4p and Sb 5p, and could mix or swap the make-up of the band edges.", "The remaining notes are on the crystal's structure and ground state.", "Without spin–orbit coupling, the gap in r²SCAN+rVV10 of a compound of Pb, Bi or Po can be far wider than the real one, as it is in PbTe and Bi₂Te₃.", "With spin–orbit coupling a gap in r²SCAN+rVV10 is usually too narrow, so it needn't be nearer the real one than the gap without."], "structure": {"cell": {"a": 4.618, "c": 13.178}, "sites": [["Rb", "1a", 0, 0, 0], ["Rb", "1b", "1/3", "2/3", 0.4944], ["Pb", "1c", "2/3", "1/3", 0.2913], ["Pb", "1c", "2/3", "1/3", 0.7956], ["Bi", "1a", 0, 0, 0.6821], ["Sb", "1b", "1/3", "2/3", 0.1841]], "relaxed_in": "r²SCAN+rVV10", "starting_structure": "a calculated one from the Open Quantum Materials Database"}, "values": {"filled_shells": {"Rb 4p": {"electrons_per_atom": 6.0, "centre_eV": -12.42, "lower_mark_eV": -12.6, "upper_mark_eV": -12.2}, "Pb 6s": {"electrons_per_atom": 1.8, "centre_eV": -8.34, "lower_mark_eV": -10.7, "upper_mark_eV": -5.0}, "Pb 6p": {"electrons_per_atom": 2.5, "centre_eV": -2.17, "lower_mark_eV": null, "upper_mark_eV": -0.9}, "Bi 6s": {"electrons_per_atom": 1.7, "centre_eV": -10.52, "lower_mark_eV": -11.7, "upper_mark_eV": -7.4}, "Bi 6p": {"electrons_per_atom": 3.6, "centre_eV": -1.85, "lower_mark_eV": -5.2, "upper_mark_eV": -0.8}, "Sb 5s": {"electrons_per_atom": 1.7, "centre_eV": -8.84, "lower_mark_eV": -10.6, "upper_mark_eV": -6.2}, "Sb 5p": {"electrons_per_atom": 3.7, "centre_eV": -2.01, "lower_mark_eV": -5.2, "upper_mark_eV": -0.9}}, "shares_within_0.3_eV_of_the_valence_band_top_percent": {"Sb 5p": 32, "Bi 6p": 32, "Pb 6p": 21, "Pb 6s": 7, "the rest": 7}, "shares_within_0.3_eV_of_the_conduction_band_bottom_percent": {"Pb 6p": 43, "Sb 5p": 14, "Bi 6p": 9, "Pb 6s": 7, "Sb 5s": 4, "Bi 6s": 4, "the rest": 19}, "shares_of_the_highest_filled_state_percent": {"Sb 5p": 40, "Bi 6p": 31, "Pb 6p": 14, "Pb 6s": 10, "the rest": 6}, "shares_of_the_lowest_empty_state_percent": {"Pb 6p": 54, "Sb 5p": 21, "Bi 6p": 7, "Bi 6s": 6, "Sb 5s": 2, "Pb 6s": 1, "the rest": 10}}, "ground_state": {"method": "r²SCAN+rVV10", "program": "our DFT code", "energy_above_hull_meV_per_atom": 16, "magnetic_order": "none"}, "notes_on_the_results": {"notes": ["Part of Pb 6p lies far down, among the s bands, which pull its lower mark down to −7.1 eV, so that isn't given as a value.", "The highest energy at which Rb 4p holds most of the states is −12.20 eV, and the next band begins 0.45 eV above that."]}, "run_times": {"this_property": ["Our DFT code, r²SCAN+rVV10 single point with density of states (6 atoms, 192 k-points, 980-point k-mesh for the density of states): 27 s on 16 vCPUs (Intel Xeon)."]}}